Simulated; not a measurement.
{"formula": "Ba8RhAu2In", "space_group": "P2/m", "property": "Bader charges", "method": {"name": "r²SCAN, with Bader's analysis of the density", "program": "our DFT code", "known_error": "In our tests on over 100 crystals, our DFT code's and VASP's mean charges of an element differed by 0.01 e in the median, and by about 0.3 e at most, in perchlorates, where our DFT code's match a calculation with all the electrons."}, "notes": ["Sites are numbered by element in the order of the structure's list, and are given only where an element's atoms differ by 0.05 e or more.", "A Bader charge is not an oxidation state: in a salt it's usually smaller, and in an alloy it also counts how the atoms share the space.", "Our own script averages the atoms' charges, and gives any maximum of the density on a bond between two like atoms of a non-metal or metalloid to those atoms.", "Electrons between the atoms, as in an electride, count as an atom's unless the density has a maximum there.", "The values leave out spin–orbit coupling."], "values": {"mean_charges_e": {"Ba": 0.93, "Rh": -2.01, "Au": -1.68, "In": -2.05}, "charges_of_unlike_sites_e": {"Ba1": 0.75, "Ba2": 1.08, "Ba3": 0.94}, "mean_basin_volumes_Å3": {"Ba": 44.5, "Rh": 47.0, "Au": 55.8, "In": 79.0}}, "structure": {"cell": {"a": 7.703, "b": 9.977, "c": 7.727, "beta": 91.72}, "sites": [["Ba", "2m", 0.2822, 0, 0.7087], ["Ba", "2n", 0.3046, 0.5, 0.6848], ["Ba", "4o", 0.1986, 0.2197, 0.1903], ["Rh", "1a", 0, 0, 0], ["Au", "2l", 0.5, 0.2439, 0.5], ["In", "1b", 0, 0.5, 0]], "relaxed_in": "r²SCAN", "starting_structure": "a calculated one from the Alexandria database"}, "ground_state": {"method": "r²SCAN", "program": "our DFT code", "energy_above_hull_meV_per_atom": 59, "magnetic_order": "none"}, "run_times": {"this_property": ["Our DFT code, r²SCAN single point with Bader charges (12 atoms, 150 k-points): 27 s on 16 vCPUs (Intel Xeon)."]}}